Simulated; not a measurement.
{"formula": "BaMg2Ga3", "space_group": "Cmcm", "property": "electric field gradients and quadrupole couplings", "method": {"name": "r²SCAN", "program": "dft", "known_error": "In our tests on 74 crystals, 83 quadrupole couplings of various elements lay typically 10% from the measured ones, and within 25% four times in five, though small ones can be far off."}, "notes": ["The gradients are for atoms at rest. Vzz is the tensor's principal value of largest size. A coupling is the size of eQVzz/h, for the isotope's tabulated quadrupole moment Q (Stone, IAEA, INDC(NDS)-0833, 2021). A site's number counts its element's sites in the structure's order."], "caution": "Some of these results are doubtful; see the notes after them.", "values": {"sites": {"Ba": {"Vzz_1e21_V_per_m2": 8.11, "asymmetry": 0.59, "isotope": "137Ba", "quadrupole_coupling_size_MHz": 46.3, "highest_NQR_line_MHz": 24.5}, "Mg": {"Vzz_1e21_V_per_m2": 0.72, "asymmetry": 0.69, "isotope": "25Mg", "quadrupole_coupling_size_MHz": 3.47, "highest_NQR_line_MHz": 0.968}, "Ga1": {"Vzz_1e21_V_per_m2": 7.7, "asymmetry": 0.29, "Vzz_axis": "along c", "isotope": "69Ga", "quadrupole_coupling_size_MHz": 31.8, "highest_NQR_line_MHz": 16.1}, "Ga2": {"Vzz_1e21_V_per_m2": -5.67, "asymmetry": 0.41, "Vzz_axis": "towards a neighbouring Ga", "isotope": "69Ga", "quadrupole_coupling_size_MHz": 23.4, "highest_NQR_line_MHz": 12.0}}}, "structure": {"cell": {"a": 10.095, "b": 8.73, "c": 6.649}, "sites": [["Ba", "4c", 0, 0.1862, 0.25], ["Mg", "8e", 0.2885, 0, 0], ["Ga", "4c", 0, 0.568, 0.25], ["Ga", "8g", 0.1333, 0.8132, 0.25]], "relaxed_in": "r²SCAN", "starting_structure": "a calculated one from the Alexandria database"}, "ground_state": {"method": "r²SCAN", "program": "dft", "energy_above_hull_meV_per_atom": 65, "magnetic_order": "none"}, "notes_on_the_results": {"notes": ["By Löwdin's projections, Ga1's p orbital along the axis of Vzz holds 0.82 electrons, and the two across it 0.96 each on average; Ga2's p orbital along the axis of Vzz holds 0.93 electrons, and the two across it 0.83 each on average. These counts move charge from anions to cations, so they compare only between sites with like neighbours, and to about 0.03 electron. In our tests an imbalance of under 0.2 electron followed the gradient poorly.", "At Ba and Mg, a coarser mesh of k-points may change the gradient by up to a quarter, or by 0.04 × 10²¹ V/m² where it is small."]}, "run_times": {"this_property": ["r²SCAN single point with electric field gradients (12 atoms, 640 k-points): 18 s on 16 vCPUs (AMD EPYC).", "r²SCAN single point with electric field gradients (12 atoms, 288 k-points): 31 s on 4 vCPUs (AMD EPYC).", "r²SCAN single point (12 atoms, 288 k-points): 45 s on 4 vCPUs (AMD EPYC).", "Together these used 9.9 vCPU-minutes."]}}